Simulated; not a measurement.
{"formula": "TiO2", "space_group": "P4_2/mnm", "property": "lattice thermal conductivity", "of": {"temperature_K": 300}, "method": {"name": "harmonic phonons by finite displacements in r²SCAN", "program": "Our DFT code for the forces and phonopy 4.13 for the interpolation, with our own scripts for the force constants and sums", "known_error": "In our tests of r²SCAN, 11 of 136 crystals with a measured structure had an imaginary mode, and in 7 crystals whose lowest mode was at 20i to 73i cm⁻¹, VASP's lay within 9 cm⁻¹ of it."}, "notes": ["Wavevectors q are in the reciprocal axes of the conventional cell.", "The remaining notes are on the crystal's structure and ground state.", "A real form can lie above another if it is made at high pressure or temperature. DFT can also misrank two forms, as r²SCAN puts rutile above anatase, and hcp Co above bcc.", "The gap in r²SCAN is typically 20 to 30% too narrow, by our tests."], "structure": {"cell": {"a": 4.597, "c": 2.953}, "sites": [["Ti", "2a", 0, 0, 0], ["O", "4f", 0.3046, 0.3046, 0]], "relaxed_in": "r²SCAN", "starting_structure": "a measured one from the Crystallography Open Database"}, "values": {"conductivity_W_per_m_K": null}, "measured": ["The measured thermal conductivity of the lattice is 9.3 W/(m K), along c, at room temperature, by time-domain thermoreflectance, on a single crystal (Jiang et al., arXiv:1704.02358, 2017).", "Defects scatter too, so a real sample's value tends to lie below a perfect crystal's."], "ground_state": {"method": "r²SCAN", "program": "our DFT code", "energy_above_hull_meV_per_atom": 14, "magnetic_order": "none"}, "notes_on_the_results": {"notes": ["No conductivity was calculated, since the Boltzmann equation needs every phonon to be real.", "There are imaginary modes at 1 of the 16 wavevectors that were calculated. The lowest calculated mode is 22i cm⁻¹ at q = (1/2, 1/2, 1/4). It has 100% of its kinetic energy on Ti, and moves the atoms mostly perpendicular to c. Ti moves furthest. So the crystal would probably distort at 0 K, unless zero-point motion prevents it. Heat can make such a structure stable, which harmonic phonons can't show.", "The remaining notes are on the crystal's structure and ground state.", "The crystal lies 14 meV per atom above another structure of this formula, a measured one (COD 7206075) in space group I4_1/amd."]}, "run_times": {"this_property": ["Our DFT code, r²SCAN single point, 11 runs (6 atoms): from 6 s (384 k-points) to 37 s (432 k-points) on 4 vCPUs, summing to 4.2 min.", "Our DFT code, r²SCAN single point, 72 runs: from 7 s (12 atoms, 216 k-points) to 2.0 min (48 atoms, 64 k-points) on 16 vCPUs, summing to 40 min.", "Our DFT code, r²SCAN DFPT permittivity and Born charges with their ground state (6 atoms, 216 k-points, 288-point k-mesh for the field's response in a reduced basis): 90 s on 4 vCPUs (Intel Xeon).", "phonopy, phonon spectrum and thermal properties from given force constants, 2 runs (6 atoms): 3 s each on 4 vCPUs (AMD EPYC).", "phonopy, phonon density of states from given force constants (6 atoms): 2 s on 4 vCPUs (AMD EPYC).", "Together these used 11 vCPU-hours."]}}